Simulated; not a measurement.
{"formula": "Zr3Ti2Ga3", "space_group": "P6_3/mcm", "property": "dilute substitutional solute", "of": {"solute": "Mn"}, "method": {"name": "r²SCAN supercell, relaxed in a fixed cell and corrected for its strain", "program": "dft", "known_error": "In pure non-magnetic metals, plain r²SCAN missed 22 measured heats of solution by 0.13 eV on average and up to 0.5, 32 changes of volume by 0.6 Å³ and up to 3.8, with transition metals' the worst, and 18 bindings with a vacancy by 0.07 eV and up to 0.2, and all three heats at saturation were 0.3 to 0.7 eV too high; no compound was checked; no magnet was checked in this functional."}, "notes": ["One atom of Mn took the place of one of Ga or Ti or Zr in a ferromagnetic supercell of 48 atoms that repeats every 9.6 Å, and the atoms were relaxed in the fixed cell. Each of three unlike sites was calculated.", "The remaining notes are on the crystal's structure and ground state.", "r²SCAN can give a metal moments that are too large, or that the real one lacks, and can choose the wrong order."], "caution": "The crystal's structure or ground state is in some doubt; see the notes after the results.", "values": {"replaces": "Ga", "heat_of_solution_from_its_element_eV": 0.13, "chemical_potential_of_the_replaced_atom_for_that_heat_from_its_element_eV": -1.44, "heat_of_solution_at_saturation_eV": 0.35, "change_of_volume_Å3_per_solute_atom": -0.6, "solute_moment_μB": -3.3}, "structure": {"cell": {"a": 7.928, "c": 5.491}, "sites": [["Zr", "6g", 0.2443, 0, 0.25], ["Ti", "4d", "1/3", "2/3", 0], ["Ga", "6g", 0.5999, 0, 0.25]], "relaxed_in": "r²SCAN", "starting_structure": "a measured one from the Crystallography Open Database"}, "ground_state": {"method": "r²SCAN", "program": "dft", "energy_above_hull_meV_per_atom": 0, "magnetic_order": "ferromagnetic", "kind_of_order_is_decided_in_this_method": false}, "notes_on_the_results": {"notes": ["Its heat of solution on Ga is 0.13 eV, counted from antiferromagnetic δ-Mn (space group Im-3m, lower in r²SCAN than its usual form). That is for the growth of the host that favours the solute most, with a chemical potential, counted from the element at 0 K, of −1.44 eV for Ga, in equilibrium with solid ZrTiGa from Alexandria and solid Zr₂Ga from the Materials Project. The heat would be 0.33 eV on Ti and 0.51 eV on Zr, in the growth that favours each. So those differences needn't be site preferences. The Mn prefers the site of Ga to that of Ti by 0.29 eV where the host is grown poorest in Ga, and the site of Ti to that of Zr by 0.19 eV where it is poorest in Ti or Zr. At saturation the heat on Ga is 0.35 eV, with chemical potentials, counted from the elements at 0 K, of −0.22 eV for Mn and −1.44 eV for Ga, in equilibrium with solid ZrTiGa from Alexandria, solid Zr₂Ga from the Materials Project and solid ZrMn₂ from the Materials Project. That heat depends on how stable solid ZrTiGa really is, for which only a predicted structure was used. The higher the heat at saturation, the less dissolves.", "With the Mn on Ga, relaxing moves the nearest atoms: 5 Zr by 0.02 Å inwards on average; 4 Ti by 0.01 Å outwards; 2 Ga by 0.11 Å inwards. The Mn ends 0.07 Å off the site, and as nearest neighbours has 5 Zr at 2.76 to 3.03 Å, 4 Ti at 2.78 Å and 2 Ga at 3.03 Å. By the cell's stress and the host's bulk modulus, each atom of Mn would shrink the crystal by 0.6 Å³, or 3% of a mean atom's volume. The Mn has a moment of 3.29 μB, against the host's. It changes the crystal's net moment by −2.58 μB.", "On Ti the Mn would change the volume by −3.3 Å³, has a moment of 3.63 μB against the host's, and has 2 Ti at 2.75 Å and 6 Ga at 2.78 Å. On Zr it would change the volume by −7.0 Å³, has a moment of 3.93 μB against the host's, and has 5 Ga at 2.70 to 2.98 Å.", "No site between the atoms was calculated. Each cell was relaxed again after the Mn had been pushed 0.3 Å off its place, so that no symmetry could hold it. That gained no more than 0.02 eV. A lower form may still have been missed. Zero-point motion and the entropy of vibrations are left out.", "The remaining notes are on the crystal's structure and ground state.", "The magnetic order is undecided, since the lowest states are too close to rank with confidence."]}, "run_times": {"this_property": ["Choice of a supercell: 2 s on 16 vCPUs (AMD EPYC).", "r²SCAN single point, 12 runs (spin-polarised): from 27 s (16 atoms, 588 k-points) to 6.8 min (48 atoms, 196 k-points) on 16 vCPUs (AMD EPYC), summing to 24 min.", "r²SCAN relaxation in a fixed cell, 9 runs (48 atoms, 3×3×3 k-mesh, spin-polarised): from 62 s (4 steps) to 3.8 min (5 steps) on 16 vCPUs (AMD EPYC), summing to 19 min.", "Together these used 11 vCPU-hours.", "Its runs, timed or not, include those on the perfect crystal, but not any shared ones behind its elements' energies and its competing phases."]}}